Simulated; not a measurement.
{"formula": "Ca4SmO(BO3)3", "space_group": "Cm", "property": "band gap", "method": {"name": "HSE06, without phonons or spin–orbit coupling", "program": "our DFT code"}, "notes": ["Real 4f levels can lie within the gap, and absorb light below it.", "The remaining notes are on the crystal's structure and ground state.", "Sm is calculated as trivalent, with its 4f electrons held in the core, so their moment and levels are left out. Its PAW file is pslibrary's, regenerated with an added f projector that was set by agreement with VASP.", "Sm's empty 4f level may really lie below the conduction band, and narrow the gap."], "structure": {"cell": {"a": 8.093, "b": 15.981, "c": 3.574, "beta": 101.35}, "sites": [["Ca", "4b", 0, 0.1129, 0], ["Ca", "4b", 0.1242, 0.3176, 0.331], ["Sm", "2a", 0.3578, 0, 0.6705], ["B", "2a", 0.7355, 0, 0.3736], ["B", "4b", 0.3106, 0.1944, 0.7558], ["O", "2a", 0.1822, 0, 0.0901], ["O", "2a", 0.5618, 0, 0.2762], ["O", "4b", 0.1543, 0.1708, 0.5578], ["O", "4b", 0.3215, 0.4252, 0.4222], ["O", "4b", 0.3273, 0.269, 0.9502], ["O", "4b", 0.4496, 0.1437, 0.7547]], "relaxed_in": "r²SCAN", "starting_structure": "a measured one from the Crystallography Open Database"}, "values": {"band_gap_eV": 6.16, "gap_type": "direct", "valence_top_at": "Γ", "conduction_bottom_at": "Γ", "least_direct_gap_eV": 6.16}, "ground_state": {"method": "r²SCAN", "program": "our DFT code", "energy_above_hull_meV_per_atom": 0, "band_gap_eV": 5.06, "magnetic_order_without_4f_moments": "none"}, "notes_on_the_results": {"on_the_method": {"known_error": "In our tests on 19 crystals other than halides to which it gave over 6 eV, HSE06 missed the measured gap, mostly an edge of absorption, by 0.65 eV on average, and was usually too narrow."}}, "run_times": {"this_property": ["Our DFT code, HSE06 single point with band energies (18 atoms, 24 k-points, bands at 3 k-points): 72 s on 16 vCPUs (AMD EPYC)."]}}